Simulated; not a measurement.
{"formula": "RbCu2VS4", "space_group": "Ama2", "property": "formation and cohesive energy", "units": {"formation energy": "eV per atom", "cohesive energy": "eV per atom"}, "notes": ["The measured volume is a single paper's, mostly at room temperature, and other papers' can differ from it by 1 or 2%.", "These energies are for 0 K, without zero-point motion, and without spin–orbit coupling unless their method names it.", "The starting structure is a measured one from the Crystallography Open Database, with 16 atoms in the primitive cell.", "A method without structure_from relaxed the crystal itself. Its time sums all of its runs on this crystal, with any search of magnetic orders. A method with structure_from starts from that ground state, whose runs its time leaves out, and so does one with relaxed_again_from, which then relaxes the crystal by its own method. Runs on elements and free atoms, which many crystals share, are mostly left out too. Machines differ, so like runs' times can differ severalfold. K-points are counted before symmetry."], "calculated": {"the local density approximation": [{"method": "LDA", "program": "our DFT code", "notes": ["Its PAW files were made for PBE, and in tests two programs' LDA formation energies typically differed by 0.01 eV per atom, and by 0.02 in oxides."], "values": {"formation energy": -0.877}, "volume_above_measured_percent": -8.9, "vCPU_hours": 0.21, "longest_run": "Our DFT code, LDA single point with band energies (16 atoms, 36 k-points, bands at 62 k-points): 41 s on 4 vCPUs (Intel Xeon)"}], "GGAs": [{"method": "BLYP", "program": "our DFT code", "values": {"formation energy": -0.922}, "volume_above_measured_percent": 14.3, "vCPU_hours": 0.2, "longest_run": "Our DFT code, BLYP single point with band energies (16 atoms, 24 k-points, bands at 50 k-points): 41 s on 4 vCPUs (Intel Xeon)"}, {"method": "PBE", "program": "VASP 6.6.1", "values": {"formation energy": -0.847}, "volume_above_measured_percent": 5.6}, {"method": "PBE", "program": "our DFT code", "values": {"formation energy": -0.85}, "volume_above_measured_percent": 5.4, "vCPU_hours": 0.18, "longest_run": "Our DFT code, PBE single point with band energies (16 atoms, 24 k-points, bands at 50 k-points): 43 s on 4 vCPUs (Intel Xeon)"}, {"method": "PBEsol", "program": "our DFT code", "values": {"formation energy": -0.853}, "volume_above_measured_percent": -2.9, "vCPU_hours": 0.21, "longest_run": "Our DFT code, PBEsol single point with band energies (16 atoms, 36 k-points, bands at 64 k-points): 47 s on 4 vCPUs (Intel Xeon)"}, {"method": "PBEsol", "program": "VASP 6.6.1", "values": {"formation energy": -0.85}, "volume_above_measured_percent": -2.8}, {"method": "revPBE", "program": "our DFT code", "values": {"formation energy": -0.82}, "volume_above_measured_percent": 12.6, "vCPU_hours": 0.18, "longest_run": "Our DFT code, revPBE single point with band energies (16 atoms, 24 k-points, bands at 51 k-points): 43 s on 4 vCPUs (Intel Xeon)"}, {"method": "RPBE", "program": "our DFT code", "values": {"formation energy": -0.823}, "volume_above_measured_percent": 14.3, "vCPU_hours": 0.19, "longest_run": "Our DFT code, RPBE single point with band energies (16 atoms, 24 k-points, bands at 50 k-points): 40 s on 4 vCPUs (Intel Xeon)"}], "GGAs with dispersion forces": [{"method": "BEEF-vdW", "program": "VASP 6.6.1", "values": {"formation energy": -0.858}, "volume_above_measured_percent": 7.2}, {"method": "optB86b-vdW", "program": "VASP 6.6.1", "values": {"formation energy": -0.881}, "volume_above_measured_percent": -2.0}, {"method": "optB88-vdW", "program": "VASP 6.6.1", "values": {"formation energy": -0.919}, "volume_above_measured_percent": -0.2}, {"method": "PBE+D3", "program": "our DFT code", "values": {"formation energy": -0.811}, "volume_above_measured_percent": -3.7, "vCPU_hours": 0.2, "longest_run": "Our DFT code, PBE+D3 single point with band energies (16 atoms, 36 k-points, bands at 63 k-points): 47 s on 4 vCPUs (Intel Xeon)"}, {"method": "rev-vdW-DF2", "program": "VASP 6.6.1", "values": {"formation energy": -0.88}, "volume_above_measured_percent": -1.6}, {"method": "revPBE+D3", "program": "our DFT code", "values": {"formation energy": -0.753}, "volume_above_measured_percent": -5.7, "vCPU_hours": 0.21, "longest_run": "Our DFT code, revPBE+D3 single point with band energies (16 atoms, 36 k-points, bands at 62 k-points): 42 s on 4 vCPUs (Intel Xeon)"}, {"method": "rVV10", "program": "VASP 6.6.1", "values": {"formation energy": -0.864}, "volume_above_measured_percent": 0.1}, {"method": "vdW-DF-cx", "program": "VASP 6.6.1", "values": {"formation energy": -0.864}, "volume_above_measured_percent": -2.9}, {"method": "vdW-DF2", "program": "VASP 6.6.1", "values": {"formation energy": -0.949}, "volume_above_measured_percent": 9.3}, {"method": "vdW-DF3-opt2", "program": "VASP 6.6.1", "values": {"formation energy": -0.881}, "volume_above_measured_percent": -2.8}], "meta-GGAs": [{"method": "LAK", "program": "VASP 6.6.1", "values": {"formation energy": -1.012}, "volume_above_measured_percent": 3.9, "notes_on_the_results": {"notes": ["Its formation energy is from bcc Rb (space group Im-3m), fcc Cu (space group Fm-3m), bcc V (space group Im-3m, antiferromagnetic in LAK, unlike the real metal) and orthorhombic S₈ (space group Fddd)."]}}, {"method": "MS2", "program": "VASP 6.6.1", "values": {"formation energy": -0.843}, "volume_above_measured_percent": 0.7}, {"method": "revTPSS", "program": "VASP 6.6.1", "notes": ["In our tests this functional took one or more elements, which it isn't run on, to energies that seem too low by over 0.1 eV per atom. A compound could do the same."], "values": {"formation energy": -0.787}, "volume_above_measured_percent": 1.5}, {"method": "r²SCAN", "program": "our DFT code", "values": {"formation energy": -0.987, "cohesive energy": 4.11}, "volume_above_measured_percent": 1.1, "vCPU_hours": 0.26, "longest_run": "Our DFT code, r²SCAN single point (16 atoms, 135 k-points): 45 s on 4 vCPUs (Intel Xeon)"}, {"method": "r²SCAN", "program": "VASP 6.6.1", "values": {"formation energy": -0.993, "cohesive energy": 4.1}, "volume_above_measured_percent": 1.3}, {"method": "r²SCAN", "program": "ABINIT 10.8.3", "values": {"formation energy": -0.984}, "volume_above_measured_percent": 1.7}, {"method": "r²SCAN+D3", "program": "our DFT code", "values": {"formation energy": -0.96}, "volume_above_measured_percent": -2.9, "vCPU_hours": 0.3, "longest_run": "Our DFT code, r²SCAN+D3 single point (16 atoms, 135 k-points): 43 s on 4 vCPUs (Intel Xeon)"}, {"method": "r²SCAN+D4", "program": "our DFT code", "values": {"formation energy": -0.969}, "volume_above_measured_percent": -1.4, "vCPU_hours": 0.27, "longest_run": "Our DFT code, r²SCAN+D4 single point (16 atoms, 135 k-points): 39 s on 4 vCPUs (Intel Xeon)"}, {"method": "r²SCAN+rVV10", "program": "our DFT code", "values": {"formation energy": -0.975, "cohesive energy": 4.27}, "volume_above_measured_percent": -2.5, "vCPU_hours": 0.47, "longest_run": "Our DFT code, r²SCAN+rVV10 single point with band energies (16 atoms, 36 k-points, bands at 63 k-points): 40 s on 16 vCPUs (Intel Xeon)"}], "hybrid functionals": [{"method": "B3LYP", "program": "our DFT code", "values": {}, "volume_above_measured_percent": 11.8, "vCPU_hours": 1.8, "longest_run": "Our DFT code, B3LYP relaxation (16 atoms, 36 k-points, 5 steps): 3.2 min on 16 vCPUs (Intel Xeon)"}, {"method": "HSE06", "program": "our DFT code", "values": {"formation energy": -0.948}, "volume_above_measured_percent": 4.9, "vCPU_hours": 0.94, "longest_run": "Our DFT code, HSE06 relaxation (16 atoms, 36 k-points, 5 steps): 62 s on 16 vCPUs (AMD EPYC)", "notes_on_the_results": {"notes": ["Its formation energy is from bcc Rb (space group Im-3m), fcc Cu (space group Fm-3m), bcc V (space group Im-3m, ferromagnetic in the lowest state that our search found in HSE06, unlike the real metal; the moments lower it by about 35 meV per atom) and orthorhombic S₈ (space group Fddd)."]}}, {"method": "HSE06+D3", "program": "our DFT code", "values": {"formation energy": -0.892}, "volume_above_measured_percent": -6.0, "vCPU_hours": 0.8, "longest_run": "Our DFT code, HSE06+D3 relaxation (16 atoms, 36 k-points, 5 steps): 59 s on 16 vCPUs (AMD EPYC)", "notes_on_the_results": {"notes": ["Its formation energy is from bcc Rb (space group Im-3m), fcc Cu (space group Fm-3m), bcc V (space group Im-3m, ferromagnetic in the lowest state that our search found in HSE06+D3, unlike the real metal; the moments lower it by about 35 meV per atom) and orthorhombic S₈ (space group Fddd)."]}}, {"method": "HSEsol", "program": "our DFT code", "values": {"formation energy": -0.955}, "volume_above_measured_percent": -1.3, "vCPU_hours": 7.2, "longest_run": "Our DFT code, HSEsol relaxation (16 atoms, 36 k-points, 5 steps): 18 min on 16 vCPUs (Intel Xeon)", "notes_on_the_results": {"notes": ["Its formation energy is from bcc Rb (space group Im-3m), fcc Cu (space group Fm-3m), bcc V (space group Im-3m, ferromagnetic in the lowest state that our search found in HSEsol, unlike the real metal) and orthorhombic S₈ (space group Fddd)."]}}, {"method": "PBE0", "program": "our DFT code", "values": {}, "volume_above_measured_percent": 4.6, "vCPU_hours": 1.0, "longest_run": "Our DFT code, PBE0 relaxation (16 atoms, 36 k-points, 5 steps): 84 s on 16 vCPUs (AMD EPYC)"}, {"method": "r²SCAN0", "program": "our DFT code", "values": {}, "volume_above_measured_percent": 1.9, "vCPU_hours": 1.2, "longest_run": "Our DFT code, r²SCAN0 relaxation (16 atoms, 36 k-points, 4 steps): 1.7 min on 16 vCPUs (AMD EPYC)"}, {"method": "r²SCANh", "program": "our DFT code", "values": {}, "volume_above_measured_percent": 1.3, "vCPU_hours": 1.4, "longest_run": "Our DFT code, r²SCANh relaxation (16 atoms, 36 k-points, 4 steps): 3.5 min on 16 vCPUs (Intel Xeon)"}]}, "without_a_value": [{"methods": ["AM05 in VASP"], "why": "It ran, and gave no value of this that we count. Its report says: Elemental S couldn't be calculated in AM05, so there is no formation energy."}, {"methods": ["PBE+U in our DFT code"], "why": "It ran, and gave no value of this that we count."}, {"methods": ["SCAN in VASP"], "why": "Our set-up doesn't run it."}, {"methods": ["r²SCAN-L in VASP"], "why": "Our set-up doesn't run it."}, {"methods": ["OFR2 in VASP"], "why": "Our set-up doesn't run it."}]}